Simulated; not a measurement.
{"formula": "GaF3", "space_group": "Pm-3m", "property": "electric field gradients and quadrupole couplings", "method": {"name": "r²SCAN", "program": "dft", "known_error": "In our tests on 74 crystals, 83 quadrupole couplings of various elements lay typically 10% from the measured ones, and within 25% four times in five, though small ones can be far off."}, "notes": ["The gradients are for atoms at rest. Vzz is the tensor's principal value of largest size.", "The remaining notes are on the crystal's structure and ground state.", "The gap of a halide in r²SCAN is typically 25 to 35% too narrow, by our tests."], "structure": {"cell": {"a": 3.761}, "sites": [["Ga", "1a", 0, 0, 0], ["F", "3d", 0.5, 0, 0]], "relaxed_in": "r²SCAN", "starting_structure": "a calculated one from the Alexandria database"}, "values": {"sites": {"Ga": {"Vzz_1e21_V_per_m2": 0.0}, "F": {"Vzz_1e21_V_per_m2": 16.8, "asymmetry": 0.0, "Vzz_axis": "along ⟨100⟩ (towards a neighbouring Ga)"}}}, "ground_state": {"method": "r²SCAN", "program": "dft", "energy_above_hull_meV_per_atom": 29, "magnetic_order": "none"}, "notes_on_the_results": {"notes": ["Among the atoms of F, Vzz lies along 3 different directions.", "By Löwdin's projections, F's p orbital along the axis of Vzz holds 1.73 electrons, and the two across it 1.95 each on average. These counts move charge from anions to cations, so they compare only between sites with like neighbours, and to about 0.03 electron. In our tests such counts followed large changes of a gradient, but not always those of about 10%.", "The remaining notes are on the crystal's structure and ground state.", "The crystal lies 29 meV per atom above another structure of this formula, a measured one (COD 8100893) in space group R-3c."]}, "run_times": {"this_property": ["r²SCAN single point with electric field gradients (4 atoms, 686 k-points): 4 s on 4 vCPUs (Intel Xeon).", "r²SCAN single point (4 atoms, 686 k-points): 3 s on 4 vCPUs (Intel Xeon).", "Together these used 28 vCPU-seconds."]}}